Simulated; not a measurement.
{"formula": "MgCrSi2O6", "space_group": "C2/c", "property": "magnetic ground state among collinear orders", "method": {"name": "r²SCAN+U (U = 1 eV on Cr)", "program": "dft", "known_error": "On oxides and halides with a U in our tests, it told rightly whether a magnet has a net moment or is an antiferromagnet in 158 of 184, missed measured ordered moments by 0.3 μB on average, and gave an order to 10 of 11 that really have none. Its competing phases and elements may have used any of our builds. Put on one zero, their energies agreed within 0.13 meV per atom in nine of ten, but about one magnetic run in fifty ended in another state."}, "notes": ["The moments are spins alone, and a site's is that within a sphere whose radius is about 0.4 of its atom's shortest bond.", "In our tests on oxides, the gap in r²SCAN with a U missed measured ones by 0.5 eV on average, and was about as often too wide as too narrow."], "caution": "Some of these results are doubtful; see the notes after them.", "structure": {"cell": {"a": 9.803, "b": 8.918, "c": 5.321, "beta": 110.48}, "sites": [["Mg", "4e", 0, 0.0953, 0.25], ["Cr", "4e", 0, 0.7335, 0.25], ["Si", "8f", 0.2041, 0.4109, 0.2281], ["O", "8f", 0.1201, 0.0866, 0.6525], ["O", "8f", 0.125, 0.2513, 0.1462], ["O", "8f", 0.144, 0.5043, 0.9426]], "relaxed_in": "r²SCAN+U (U = 1 eV on Cr)", "starting_structure": "a calculated one from the Alexandria database"}, "values": {"magnetic_order": "antiferromagnetic", "kind_of_order_is_decided_in_this_method": true, "net_moment_μB_per_formula_unit": 0.0, "site_moments_μB": {"Cr": [3.16, -3.16]}, "list_of_orders": [{"order": "the ground state's order (spins opposed in all of the Cr–Cr pairs at 4.70 Å, all at 4.94 Å and none at 6.63 Å)", "energy_meV_per_magnetic_atom": -2.1}, {"order": "spins opposed in half of the Cr–Cr pairs at 4.70 Å, all at 4.94 Å and half at 6.63 Å", "energy_meV_per_magnetic_atom": -1.6}, {"order": "spins opposed in all of the Cr–Cr pairs at 4.70 Å, half at 4.94 Å and half at 6.63 Å", "energy_meV_per_magnetic_atom": -1.5}, {"order": "spins opposed in half of the Cr–Cr pairs at 4.70 Å, half at 4.94 Å and none at 6.63 Å", "energy_meV_per_magnetic_atom": -1.3}, {"order": "parallel spins", "energy_meV_per_magnetic_atom": 0}]}, "ground_state": {"method": "r²SCAN+U", "program": "dft", "energy_above_hull_meV_per_atom": 43}, "notes_on_the_results": {"notes": ["By their coarse meshes of k-points, the list's energies can be several meV off.", "Another structure of this formula, one from the Materials Project in space group Pbca, lies 5 meV per atom below the crystal.", "The lowest calculated mixture of competing phases rests on the fitted energy of Cr, with which that metal's compounds are usually off by 0.1 eV for each of its atoms, and seldom by over 0.3. Alloys and other metal-rich compounds of Cr are left out in r²SCAN+U, and one of them might lower the mixture.", "Spins are opposed in all of the Cr–Cr pairs at 4.70 Å and in all at 4.94 Å. The spins form alternating (110) layers, 3.0 to 3.4 Å apart.", "This is the lowest state found from ten collinear starts. The list's distances and energies, per Cr, are from rougher runs with fewer k-points, on the structure relaxed from parallel spins. With the full k-points, and relaxed only where that promised a gain, this state lies 2.1 meV per Cr below parallel spins. Relaxing this order promised next to no gain, so its structure is the one to which the parallel start relaxed. The list leaves out further states, from −1.2 up.", "The electrons with a U may settle in several states, and this is the lowest that a search found in this cell."]}}